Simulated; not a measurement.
{"formula": "Cs3Rb2NpO6", "space_group": "C2/m", "property": "effective masses", "method": {"name": "r²SCAN without spin–orbit coupling or phonons, as the bare bands' conductivity masses, averaged over each edge's carriers at 300 K", "program": "Our DFT code and BoltzTraP2 26.3.1"}, "notes": ["A carrier's mass is the harmonic mean over directions.", "The distance to the next band is the least at one k-point, among the states within 0.1 eV of the edge.", "A density-of-states mass gives the effective density of states at 300 K, and can lie under the conductivity mass where a band isn't parabolic.", "Values are capped at 50 mₑ. A heavier mass is only rough, and the interpolation's noise can make it far too light.", "In reality an actinide's 5f bands are much changed by spin–orbit coupling and by correlation, which are left out, so the figures for any edge that is made of them are only a rough guide.", "Coordinates of k are in the reciprocal axes of the conventional cell.", "The remaining notes are on the crystal's structure and ground state.", "Where empty 5f levels set the gap, that in r²SCAN can be far narrower than a hybrid functional's, and we haven't tested it against measurement.", "With spin–orbit coupling a gap in r²SCAN is usually too narrow, so it needn't be nearer the real one than the gap without."], "caution": "Some of these results are doubtful; see the notes after them.", "structure": {"cell": {"a": 6.87, "b": 11.848, "c": 6.893, "beta": 108.77}, "sites": [["Cs", "2a", 0, 0, 0], ["Cs", "4g", 0, 0.3294, 0], ["Rb", "4h", 0, 0.1662, 0.5], ["Np", "2d", 0, 0.5, 0.5], ["O", "4i", 0.3215, 0, 0.6875], ["O", "8j", 0.1808, 0.3794, 0.6788]], "relaxed_in": "r²SCAN", "starting_structure": "a calculated one from the Alexandria database"}, "values": {"electron_mass_mₑ": "over 50", "electron_masses_by_direction_mₑ": {"at 10° from the normal to the ab plane": "over 50", "at 10° from a": "over 50", "along b": "over 50"}, "electron_density_of_states_mass_mₑ": 35, "effective_density_of_conduction_states_at_300_K_per_cm3": 5.2e+21, "conduction_bottom_at": "zone-boundary point k = (0, 1, 0.5)", "distance_to_the_next_conduction_band_eV": 0.89, "hole_mass_mₑ": 2.7, "hole_masses_by_direction_mₑ": {"at 14° from [101]": 1.7, "along b": 3.5, "at 14° from [10−1]": 3.9}, "hole_density_of_states_mass_mₑ": 5.7, "effective_density_of_valence_states_at_300_K_per_cm3": 3.4e+20, "valence_top_at": "zone-boundary point k = (0.5, 0.5, −0.5)", "distance_to_the_next_valence_band_eV": 0.01}, "ground_state": {"method": "r²SCAN", "program": "our DFT code", "energy_above_hull_meV_per_atom": 0, "magnetic_order": "none"}, "repeats": [{"of": "a calculation of effective masses", "report": ["Carrier masses, on the structure that our DFT code relaxed, by BoltzTraP2 on VASP's bands in r²SCAN without spin–orbit coupling, whose gap is 1.56 eV. They are averaged over the carriers in all of a band edge's valleys at 300 K, with one relaxation time. Below, k is in the reciprocal axes of the conventional cell. The figures below are only a guide, and don't count as a repeat, whether they agree or not.", "Electrons, whose edge lies at the zone-boundary point k = (0, 1, 0.5): 430 mₑ at 10° from the normal to the ab plane, 830 at 10° from a and 1000 along b, with a harmonic mean of 670. Their band comes within 0.02 eV of that edge at the zone-boundary point k = (0.5, 0.5, −0.5), where the gap counts as direct. Their density-of-states mass, with all bands and valleys, is 34.9 mₑ. At the edge's own wavevector, the next band lies 0.97 eV higher. Among the states within 0.1 eV of the edge, that vertical distance falls to about 0.91 eV.", "Holes, whose edge lies at the zone-boundary point k = (0.5, 0.5, −0.5): 1.75 mₑ at 13° from [101], 3.47 along b and 3.88 at 13° from [10−1], with a harmonic mean of 2.68. Their density-of-states mass, with all bands and valleys, is 5.83 mₑ. At the edge's own wavevector, the next band lies 0.26 eV lower. Among the states within 0.1 eV of the edge, that vertical distance falls to zero.", "A mass over 50 mₑ is only rough, and the interpolation's noise can make it far too light.", "The interpolation failed this tool's checks on a uniform k-mesh of 216 points, so these masses are from one of 576, with any finer points near the band edges.", "Each run chooses its own uniform k-mesh, which here has 576 points, so part of any difference from another run may be the mesh's.", "In reality an actinide's 5f bands are much changed by spin–orbit coupling and by correlation, which are left out, so the figures for any edge that is made of them are only a rough guide.", "VASP's mean masses are over 50 mₑ for electrons and 2.68 for holes. These masses aren't settled, since they fail this tool's usual checks: the electrons' interpolated slopes are too far from the calculated ones."], "run_times": {"this_calculation": ["BoltzTraP2, band interpolation and Boltzmann transport (12 atoms, 7 bands, 592 irreducible k-points): 10 s on 4 vCPUs (AMD EPYC).", "BoltzTraP2, band interpolation and Boltzmann transport (12 atoms, 7 bands, 1,733 irreducible k-points): 2.2 min on 32 vCPUs (AMD EPYC)."]}}], "notes_on_the_results": {"notes": ["The conduction band comes within 0.02 eV of its bottom at the zone-boundary point k = (0.5, 0.5, −0.5) too.", "Electrons, whose edge lies at the zone-boundary point k = (0, 1, 0.5): 450 mₑ at 10° from the normal to the ab plane, 850 at 10° from a and 1100 along b, with a harmonic mean of 690. Their band comes within 0.02 eV of that edge at the zone-boundary point k = (0.5, 0.5, −0.5), where the gap counts as direct. Their density-of-states mass, with all bands and valleys, is 35.0 mₑ. At the edge's own wavevector, the next band lies 0.96 eV higher. Among the states within 0.1 eV of the edge, that vertical distance falls to about 0.89 eV.", "The gap of these bands, 1.54 eV, is well under HSE06's with spin–orbit coupling, 2.88, so their edges may be other states than the real ones, or have other shapes."], "on_the_method": {"known_error": "We have no test on bands as narrow as its electrons', whose masses depend strongly on the functional, and whose real carriers often hop as small polarons."}}, "run_times": {"this_property": ["Our DFT code, r²SCAN single point with band energies, 5 runs (12 atoms, 32 k-points): from 15 s (bands at 68 k-points) to 36 s (bands at 298 k-points) on 16 vCPUs (Intel Xeon), summing to 2.2 min.", "BoltzTraP2, band interpolation and Boltzmann transport (12 atoms, 7 bands, 589 irreducible k-points): 10 s on 4 vCPUs (AMD EPYC).", "Together these used 36 vCPU-minutes."]}}